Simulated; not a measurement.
{"formula": "Bi2GeO5", "space_group": "Cmc2_1", "property": "Bader charges", "method": {"name": "r²SCAN, with Bader's analysis of the density", "program": "our DFT code", "known_error": "In our tests on over 100 crystals, our DFT code's and VASP's mean charges of an element differed by 0.01 e in the median, and by about 0.3 e at most, in perchlorates, where our DFT code's match a calculation with all the electrons."}, "notes": ["Sites are numbered by element in the order of the structure's list, and are given only where an element's atoms differ by 0.05 e or more.", "A Bader charge is not an oxidation state: in a salt it's usually smaller, and in an alloy it also counts how the atoms share the space.", "Our own script averages the atoms' charges, and gives any maximum of the density on a bond between two like atoms of a non-metal or metalloid to those atoms.", "The values leave out spin–orbit coupling.", "The remaining notes are on the crystal's structure and ground state.", "With spin–orbit coupling a gap in r²SCAN is usually too narrow, so it needn't be nearer the real one than the gap without."], "caution": "The crystal's structure or ground state is in some doubt; see the notes after the results.", "values": {"mean_charges_e": {"Bi": 1.99, "Ge": 2.45, "O": -1.29}, "charges_of_unlike_sites_e": {"O1": -1.35, "O2": -1.3, "O3": -1.24}, "mean_basin_volumes_Å3": {"Bi": 18.5, "Ge": 8.2, "O": 14.4}}, "structure": {"cell": {"a": 15.722, "b": 5.52, "c": 5.402}, "sites": [["Bi", "8b", 0.1684, 0.2194, 0], ["Ge", "4a", 0, 0.3138, 0.4577], ["O", "4a", 0, 0.4164, 0.7717], ["O", "8b", 0.0959, 0.1682, 0.4064], ["O", "8b", 0.2481, 0.0147, 0.7235]], "relaxed_in": "r²SCAN", "starting_structure": "a calculated one from the Materials Project"}, "ground_state": {"method": "r²SCAN", "program": "our DFT code", "energy_above_hull_meV_per_atom": 8, "magnetic_order": "none"}, "notes_on_the_results": {"notes": ["The remaining notes are on the crystal's structure and ground state.", "Learned potentials relaxed some other structures of this formula and put them higher, and DFT didn't calculate them, so one may still be lower.", "Without spin–orbit coupling, a wide gap in r²SCAN of an oxide of Bi is typically within about 10% of the measured edge of absorption."]}, "run_times": {"this_property": ["Our DFT code, r²SCAN single point with Bader charges (16 atoms, 200 k-points): 17 s on 4 vCPUs (AMD EPYC)."]}}